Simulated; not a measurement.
{"formula": "Mn5SnO8", "space_group": "I-4m2", "property": "relaxed structure and formation energy", "method": {"name": "r²SCAN+U (U = 1.7 eV on Mn)", "program": "dft", "known_error": "On oxides and halides with a U in our tests, it missed measured formation enthalpies by 0.03 eV per atom and volumes by 1% on average. Its competing phases and elements may have used any of our builds. Put on one zero, their energies agreed within 0.13 meV per atom in nine of ten, but about one magnetic run in fifty ended in another state."}, "notes": ["A learned potential took the relaxation's first steps, and DFT finished it. No distortion of lower symmetry was looked for, except any that an order of spins or orbitals brings, so the crystal may be unstable against one.", "The values with spin–orbit coupling rest on a further run, with no atom moved and the spins started along c. All the others leave it out.", "The hull is built from a list of measured and predicted phases of these elements, in the same method. Most of those were relaxed by a learned potential and then loosely by DFT, which in a few left the potential's cell as it was.", "The energies of the metals with a U, and of O₂, F₂ and Cl₂, each have a shift that is fitted to measured formation enthalpies.", "The states at the Fermi level are averaged over about 0.1 eV.", "A label such as Mn1 counts that element's sites, in the structure's order.", "The formation energy is relative to Mn's fitted energy, grey Sn and O₂'s fitted energy.", "The relaxed crystal is itself among the listed phases, one from the Materials Project.", "r²SCAN+U can choose the wrong magnetic order, or give one to a crystal that really has none."], "caution": "Some of these results are doubtful; see the notes after them.", "values": {"formation_energy_eV_per_atom": -1.927, "energy_above_hull_meV_per_atom": 98, "band_gap_eV": 0.0, "states_at_fermi_level_per_eV_per_atom": 0.29, "unenhanced_sommerfeld_coefficient_mJ_per_K2_per_mol_of_atoms": 0.69, "density_g_per_cm3": 5.21, "volume_Å3_per_atom": 11.88, "magnetic_order": "antiferromagnetic", "kind_of_order_is_decided_in_this_method": false, "net_moment_μB_per_formula_unit": 0.0, "formation_energy_with_spin_orbit_eV_per_atom": -1.925, "band_gap_with_spin_orbit_eV": 0.0, "states_at_fermi_level_with_spin_orbit_per_eV_per_atom": 0.29, "dimensions_of_bonding": 3, "is_polar": false, "nearest_neighbours_Å": {"Sn–O": 2.0, "Mn–O": 2.01}, "neighbours": {"Mn1": "4 O at 2.02 Å [MnO₄ tetrahedron]", "Mn2": "6 O at 2.01 to 2.32 Å [MnO₆ octahedron, uneven bonds, angles 83 to 95°]", "Sn": "4 O at 2.00 Å [SnO₄ tetrahedron]", "O1": "1 Sn at 2.00 Å and 3 Mn (2 at 2.08 and 1 at 2.32 Å)", "O2": "4 Mn (2 at 2.01, 1 at 2.02 and 1 at 2.20 Å)"}, "shortest_distances_of_other_pairs_Å": {"Mn–Mn": 2.93, "Mn–Sn": 3.57}, "lowest_mixture_of_other_formulas": [{"formula": "Mn3O4", "space_group": "I4_1/amd", "share_of_atoms": 0.5, "formation_energy_eV_per_atom": -2.061}, {"formula": "Mn2SnO4", "space_group": "Imma", "share_of_atoms": 0.5, "formation_energy_eV_per_atom": -1.989, "structure_is_from": "the Materials Project"}], "energy_above_that_mixture_meV_per_atom": 98}, "structure": {"cell": {"a": 6.037, "c": 9.123}, "sites": [["Mn", "2a", 0, 0, 0], ["Mn", "8i", 0.2573, 0, 0.3705], ["Sn", "2c", 0, 0.5, 0.25], ["O", "8i", 0.2296, 0, 0.6242], ["O", "8i", 0.2716, 0, 0.1296]], "relaxed_in": "r²SCAN+U (U = 1.7 eV on Mn)", "before_relaxation": {"source": "a calculated one from the Materials Project", "space_group": "I-4m2", "cell": {"a": 6.108, "c": 9.293}, "sites": [["Mn", "2a", 0, 0, 0], ["Mn", "8i", 0.2585, 0, 0.3716], ["Sn", "2c", 0, 0.5, 0.25], ["O", "8i", 0.2294, 0, 0.6231], ["O", "8i", 0.2717, 0, 0.1314]]}}, "notes_on_the_results": {"notes": ["Through its 4 O, Mn1 shares corners with 12 Mn (Mn–O–Mn 124°). Through its 6 O, Mn2 shares edges with 6 Mn, and corners with 3 Mn (Mn–O–Mn 124°) and 3 Sn. Through its 4 O, Sn shares corners with 12 Mn.", "Another structure of this formula, one built by analogy in space group R-3m, lies 63 meV per atom below the crystal. That structure has a formation energy of −1.990 eV per atom and 11.9 Å³ per atom, and is listed with 14 atoms in its primitive cell. On its own mesh of k-points, that structure's gap is zero in r²SCAN+U (a full calculation may find another magnetic order, and a gap that differs by about 1 eV).", "Occupations of the d shells' natural orbitals, out of 1 for each spin, with U = 1.7 eV on Mn: Mn1, majority 1.00, 0.99 × 2, 0.95 × 2 and minority 0.09, 0.08 × 2, 0.05, 0.04; Mn2, majority 1.00 × 3, 0.98, 0.76 and minority 0.16, 0.11, 0.05, 0.04 × 2.", "The electrons with a U may settle in several states, and this is the lowest that a search found in this cell.", "The crystal comes out as a metal with its U, which suits insulators: a U favours moments, and an order of charges or orbitals that would open a gap can be missed."]}, "run_times": {"relaxation_and_ground_state": ["The learned potential PET-OMat, first guess at the structure, which DFT may not use (14 atoms): 14 s on 4 vCPUs (AMD EPYC).", "r²SCAN+U single point, 8 runs (spin-polarised): from 15 s (28 atoms, 18 k-points, light settings) to 27 s (14 atoms, 200 k-points, light settings) on 4 vCPUs (Intel Xeon), summing to 2.7 min.", "r²SCAN+U single point, 12 runs (spin-polarised): from 9 s (14 atoms, 200 k-points, light settings) to 31 s (28 atoms, 108 k-points, light settings) on 16 vCPUs, summing to 3.6 min.", "r²SCAN+U search for the lowest filling of the orbitals, 2 runs (spin-polarised, light settings): 33 s (28 atoms, 8 k-points) and 57 s (14 atoms, 16 k-points) on 4 vCPUs (Intel Xeon).", "r²SCAN+U relaxation, 5 runs (spin-polarised): from 12 s (14 atoms, 6×6×6 k-mesh, 6 steps) to 68 s (28 atoms, 108 k-points, 7 steps) on 16 vCPUs, summing to 3.3 min.", "r²SCAN+U single point with band energies (28 atoms, 256 k-points, bands at 88 k-points, spin-polarised): 87 s on 16 vCPUs (Intel Xeon).", "r²SCAN+U single point with density of states (28 atoms, 64 k-points, 512-point k-mesh for the density of states, spin-polarised): 69 s on 16 vCPUs (Intel Xeon).", "r²SCAN+U+SOC single point with density of states (28 atoms, 64 k-points, 512-point k-mesh for the density of states): 2.0 min on 16 vCPUs (Intel Xeon).", "Together these used 3.4 vCPU-hours."]}}